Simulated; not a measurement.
{"formula": "CsCuFe2I8", "space_group": "C2/m", "property": "relaxed structure and formation energy", "method": {"name": "r²SCAN+U+rVV10 (U = 2.5 eV on Fe)", "program": "our DFT code", "known_error": "On oxides and halides with a U in our tests, it missed measured formation enthalpies by 0.03 eV per atom and volumes by 2% on average. Its competing phases and elements may have used any of our builds. Put on one zero, their energies agreed within 0.13 meV per atom in nine of ten, but about one magnetic run in fifty ended in another state."}, "notes": ["A learned potential took the relaxation's first steps, and DFT finished it. No distortion of lower symmetry was looked for, except any that an order of spins or orbitals brings, so the crystal may be unstable against one.", "The values with spin–orbit coupling rest on a further run, with no atom moved and the spins started along c. All the others leave it out. In our tests on six compounds, our DFT code and VASP differed by 0.01 eV per atom on average in the coupling's effect on the formation energy.", "The hull is built from a list of measured and predicted phases of these elements, in the same method. Most of those were relaxed by a learned potential and then loosely by DFT, which in a few left the potential's cell as it was.", "The energies of the metals with a U, and of O₂, F₂ and Cl₂, each have a shift that is fitted to measured formation enthalpies.", "A label such as I1 counts that element's sites, in the structure's order.", "The formation energy is relative to bcc Cs, fcc Cu, Fe's fitted energy and solid I₂.", "Our list of phases has no other structure of this formula, so none was compared.", "r²SCAN binds monovalent Cu in halides too weakly against divalent Cu and the metal, by 0.3 to 0.5 eV for each Cu atom in our tests against measurement. So it makes the real CuCl, CuBr and CuI unstable, and halides with less Cu too stable.", "Its gap is called direct or indirect in the zone of the magnetic cell, which is twice as large as the crystal's primitive cell and folds its bands.", "In our tests on five chlorides and bromides, the gap in r²SCAN with a U was up to 1.5 eV too narrow.", "r²SCAN+U+rVV10 can choose the wrong magnetic order, or give one to a crystal that really has none."], "values": {"formation_energy_eV_per_atom": -0.468, "energy_above_hull_meV_per_atom": 107, "band_gap_eV": 0.5, "gap_is_direct": false, "least_direct_gap_eV": 0.61, "density_g_per_cm3": 4.57, "volume_Å3_per_atom": 40.07, "magnetic_order": "antiferromagnetic", "kind_of_order_is_decided_in_this_method": true, "net_moment_μB_per_formula_unit": 0.0, "formation_energy_with_spin_orbit_eV_per_atom": -0.458, "band_gap_with_spin_orbit_eV": 0.45, "dimensions_of_bonding": 3, "is_polar": false, "nearest_neighbours_Å": {"Fe–I": 2.56, "Cu–I": 2.69, "Cs–I": 3.84}, "neighbours": {"Cs": "10 I (4 at 3.84, 2 at 3.91 and 4 at 4.53 Å)", "Cu": "6 I (2 at 2.69 and 4 at 2.90 Å) [CuI₆ octahedron]", "Fe": "4 I (1 at 2.56, 1 at 2.57 and 2 at 2.58 Å) [FeI₄ tetrahedron, angles 102 to 117°]", "I1": "1 Fe at 2.57 Å and 1 Cu at 2.69 Å (Fe–I–Cu 124°)", "I2": "1 Fe at 2.56 Å and 3 Cs (1 at 3.91 and 2 at 4.53 Å)", "I3": "1 Fe at 2.58 Å, 1 Cu at 2.90 Å (Fe–I–Cu 125°) and 1 Cs at 3.84 Å"}, "lowest_mixture_of_other_formulas": [{"formula": "FeI2", "space_group": "C2/m", "share_of_atoms": 0.458, "formation_energy_eV_per_atom": -0.431, "structure_is_from": "the Materials Project"}, {"formula": "CsI3", "space_group": "Pnma", "share_of_atoms": 0.278, "formation_energy_eV_per_atom": -0.954, "structure_is_from": "the Materials Project"}, {"formula": "Cu3I4", "space_group": "P-43m", "share_of_atoms": 0.194, "formation_energy_eV_per_atom": -0.217, "structure_is_from": "OQMD"}, {"formula": "CsFeI3", "space_group": "P6_3/mmc", "share_of_atoms": 0.069, "formation_energy_eV_per_atom": -1.002, "structure_is_by_analogy": true}], "energy_above_that_mixture_meV_per_atom": 107}, "structure": {"cell": {"a": 11.474, "b": 8.08, "c": 10.561, "beta": 100.79}, "sites": [["Cs", "2a", 0, 0, 0], ["Cu", "2c", 0, 0, 0.5], ["Fe", "4i", 0.3937, 0, 0.7103], ["I", "4i", 0.2349, 0, 0.5036], ["I", "4i", 0.3214, 0, 0.9253], ["I", "8j", 0.0326, 0.2508, 0.6997]], "relaxed_in": "r²SCAN+U+rVV10 (U = 2.5 eV on Fe)", "before_relaxation": {"source": "a calculated one from the Alexandria database", "space_group": "C2/m", "cell": {"a": 11.778, "b": 8.22, "c": 11.074, "beta": 99.93}, "sites": [["Cs", "2a", 0, 0, 0], ["Cu", "2c", 0, 0, 0.5], ["Fe", "4i", 0.3892, 0, 0.7071], ["I", "4i", 0.232, 0, 0.5145], ["I", "4i", 0.3184, 0, 0.9122], ["I", "8j", 0.0192, 0.2502, 0.6959]]}}, "notes_on_the_results": {"notes": ["Through its 6 I, Cu shares corners with 6 Fe. Through its 4 I, Fe shares corners with 3 Cu. That count leaves out Cs.", "Occupations of the d shells' natural orbitals, out of 1 for each spin, with U = 2.5 eV on Fe: Fe, majority 1.00 × 5 and minority 0.45, 0.30, 0.24, 0.12, 0.09."]}, "run_times": {"relaxation_and_ground_state": ["The learned potential PET-OMat, first guess at the structure, which DFT may not use (12 atoms): 11 s on 4 vCPUs (AMD EPYC).", "Our DFT code, r²SCAN+U+rVV10 single point, 3 runs (12 atoms): from 22 s (30 k-points, light settings) to 38 s (24 k-points, spin-polarised) on 4 vCPUs (Intel Xeon), summing to 90 s.", "Our DFT code, r²SCAN+U+rVV10 single point, 16 runs (spin-polarised): from 9 s (12 atoms, 32 k-points, light settings) to 44 s (24 atoms, 18 k-points, light settings) on 16 vCPUs, summing to 7.1 min.", "Our DFT code, r²SCAN+U+rVV10 relaxation, 3 runs (spin-polarised): from 44 s (12 atoms, 96 k-points, 2 steps) to 2.5 min (24 atoms, 48 k-points, 4 steps) on 16 vCPUs (Intel Xeon), summing to 4.5 min.", "Our DFT code, r²SCAN+U+rVV10 single point with band energies, 4 runs (24 atoms, spin-polarised): from 49 s (18 k-points, bands at 14 k-points) to 3.9 min (48 k-points, bands at 77 k-points) on 16 vCPUs (Intel Xeon), summing to 8.3 min.", "Our DFT code, r²SCAN+U+rVV10+SOC single point with band energies (24 atoms, 18 k-points, bands at 14 k-points): 3.1 min on 16 vCPUs (Intel Xeon).", "Together these used 6.3 vCPU-hours."]}}